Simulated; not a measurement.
{"title": "HF breaking the Si–Ge back bond of (*Ge)₂(*GeH)SiF, on Si(100)-(2×1), with one H on each dimer atom", "sort": "cleavage of a back bond", "process": "chemical etching, by neutral molecules or atoms in a vacuum, with no ions, light or solvent", "equation": "(*Ge)₂(*GeH)SiF + HF(g) → (*Ge)(*GeH)SiF₂ + *GeH", "notation": "A star marks an atom that is bound to the rest of the solid, a dot a dangling bond, and (g) one molecule or atom in the gas.", "surface": "Si(100)-(2×1), with one H on each dimer atom. Ge took the place of three of the Si atoms that bind the reacting atom to the solid. On the reacting Si atom, F took the place of H.", "molecules": ["HF, hydrogen fluoride"], "series": [{"series": "A molecule breaks one of a surface atom's bonds (the etchant: HF; the surface: Si(100)-(2×1), with one H on each dimer atom; the site: 1; the bond: to *Ge (a back bond); the atom's end groups: F; the atom's bonds to the solid: 3; the atom's replaced neighbours: 3 Ge)", "what_changes": "the proton's relay", "here": "none"}, {"series": "A molecule breaks one of a surface atom's bonds (the etchant: HF; the proton's relay: none; the surface: Si(100)-(2×1), with one H on each dimer atom; the site: 1; the atom's end groups: F; the atom's bonds to the solid: 3; the atom's replaced neighbours: 3 Ge; the kind of bond: one to the solid)", "what_changes": "the bond", "here": "to *Ge (a back bond)"}, {"series": "A molecule breaks one of a surface atom's bonds (the etchant: HF; the proton's relay: none; the surface: Si(100)-(2×1), with one H on each dimer atom; the site: 1; the atom's end groups: F; the atom's bonds to the solid: 3; the kind of bond: one to the solid)", "what_changes": "the atom's replaced neighbours, and where an atom has unlike bonds the one that breaks", "here": "3 Ge, bond to *Ge (a back bond)"}], "method": {"slab": "The slab was cut from the bulk crystal, with 7 atomic layers and an H-capped back. The lowest 2 layers and their H are held. For this record DFT relaxed all but the 32 held atoms of the slab's 80 (Ge₃Si₅₃H₂₃F), in a periodic cell of 10.87 by 10.87 Å at 90° (1.18 nm²) that is 25 Å high.", "dft": "Plane-wave PAW DFT, with a cutoff of 570 eV (around which the plane waves fade out), a 2×2 mesh of k-points shifted from Γ by 0.5 and 0.5 of a step, Gaussian smearing of 0.01 eV and a dipole correction. Each gas is one molecule in a box, at the same cutoff. Structures were converged on r²SCAN+rVV10's own forces, to 0.03 eV/Å unless a doubt says otherwise, by our optimiser, in which a learned potential only chooses the next point. Each energy is then a single point with a search for lower electronic states, magnetic ones included. The values in HSE06-D3(BJ), rev-vdW-DF2, RPBE and ωB97M-V are such single points on r²SCAN+rVV10's structures, and not those methods' own minima or saddles. RPBE has no dispersion term, so can put a state that dispersion binds, as it does a large adsorbed molecule, far too high.", "search": "Paths were searched with the potential PET-MAD (PET-MAD-S 1.6, learned from r²SCAN without spin), with D3(BJ) added. From 2 choices of reacting atoms it relaxed 97 poses with the bonds half made, tried to climb from 3 of them to saddles, and drove the bonds from 10 other starts, and found 13 paths, repeats included. 3 of the lowest paths were then tried in DFT. The record gives one that runs downhill from the gas if there is one, and otherwise the lowest, preferring those without side reactions. Each saddle has a negative curvature in DFT, and was followed down on both sides. A lower path, or another reaction altogether, may exist. Any barrier between the gas and the path's start wasn't searched for in DFT. Beside those counts, a second search from 22 new starts, with another learned potential, offered DFT one further path. The path that is given came from it. The lowest product was also sought by a second search, from new starts.", "zero_point_terms": "They are harmonic, from the vibrations of 12 atoms at and around the reacting bonds, with all the others held.", "warnings": "The optimiser's points go through the program's interface for dynamics, which can warn of a trajectory's energy whenever the search jumps to an unrelated structure. A real change of electronic state at a given structure shows against its single point, and is then listed as a doubt."}, "known_errors": ["Where 17 saddles from the same search were set against experiments, mostly for small molecules on silicon and metals, r²SCAN+rVV10's energy from the gas was off by 0.38 eV on average (70% of their mean size), and too low in 16. Against seven measured activation energies of eliminations from silanes, halodisilanes and germanes in the gas, r²SCAN+rVV10 with zero-point terms was off by 0.18 eV on average (8%), and missed our mark on the changes between like reactions (0.28 eV off, or about 100% of their mean size). On those molecules ωB97M-V (7%) and CCSD(T) (5%) met our marks. The highest step of one atom's removal didn't predict the measured activation energies of eight whole etches of Si and SiO₂, and missed our mark. Three of those, all by halogens or their atoms, had a stage for which no path to a stable product was found, and the other five were off by 0.8 eV on average (about 80%).", "In a random 44 steps with a whole barrier, a harder search from another seed moved that by a mean 0.04 eV (3%), and lowered no highest saddle by over 0.05 eV, but in two it found only a barrier 0.3 or 0.5 eV (5 or 48%) higher. Of eight with a partial or stray path, it lowered one by 1.05 eV (75% of those barriers' mean). Of 11 with no barrier, it gave a saddle in one. ", "Energies are electronic ones, extrapolated to no smearing, with no zero-point, thermal or entropy terms and no spin–orbit coupling. They hold for this slab and coverage, and the slab's size wasn't varied for this case."], "doubts": ["This is the flat monohydride, whereas a wafer that was last cleaned in HF is rougher and richer in H."], "reacting_bonds": {"mechanism_searched": "The reacting Si atom gains F, and the Ge atom from which it parts gains H.", "site_and_mechanism": "directly", "bonds_to_form": ["Si49–F81", "Ge48–H82"], "bonds_to_break": ["F81–H82", "Si49–Ge48"]}, "outcome": "One saddle was found on the path.", "values": [{"quantity": "barrier", "definition": "The energy of the saddle less that of the path's start.", "eV": {"r²SCAN+rVV10": 1.47, "HSE06-D3(BJ)": 1.63, "rev-vdW-DF2": 1.42, "RPBE": 1.52, "ωB97M-V": 1.68}, "agreement": "The slab's 4 methods with dispersion span 0.26 eV, or 18% of r²SCAN+rVV10's value.", "zero_point_term_to_add_eV": {"r²SCAN+rVV10": -0.12}}, {"quantity": "saddle's energy from the gas", "definition": "The energy of the saddle less that of the reactants apart. It's negative where the saddle lies below the gas's level.", "eV": {"r²SCAN+rVV10": 1.1, "HSE06-D3(BJ)": 1.31, "rev-vdW-DF2": 1.09, "RPBE": 1.46, "ωB97M-V": 1.32}, "agreement": "The slab's 4 methods with dispersion agree on the sign, and span 0.23 eV, or 21% of r²SCAN+rVV10's value. RPBE, without dispersion, has the same sign as r²SCAN+rVV10.", "zero_point_term_to_add_eV": {"r²SCAN+rVV10": -0.05}}, {"quantity": "reverse barrier", "definition": "The energy of the saddle less that of the path's end.", "eV": {"r²SCAN+rVV10": 1.86, "HSE06-D3(BJ)": 1.84, "rev-vdW-DF2": 1.72, "RPBE": 1.7, "ωB97M-V": 2.05}, "agreement": "The slab's 4 methods with dispersion span 0.33 eV, or 18% of r²SCAN+rVV10's value.", "zero_point_term_to_add_eV": {"r²SCAN+rVV10": -0.06}}, {"quantity": "adsorption energy", "definition": "The energy of the path's start less that of the reactants apart. It's negative where the gas binds, before it reacts. Only places near the reacting sites were searched.", "eV": {"r²SCAN+rVV10": -0.37, "HSE06-D3(BJ)": -0.31, "rev-vdW-DF2": -0.32, "RPBE": -0.06, "ωB97M-V": -0.36}, "agreement": "The slab's 4 methods with dispersion agree on the sign, and span 0.06 eV, or 16% of r²SCAN+rVV10's value. RPBE, without dispersion, has the same sign as r²SCAN+rVV10.", "zero_point_term_to_add_eV": {"r²SCAN+rVV10": 0.07}}, {"quantity": "reaction energy", "definition": "The energy of the path's end less that of the reactants apart. It's negative where the step releases energy. The product is the minimum in which this path ends, and may not be the lowest.", "eV": {"r²SCAN+rVV10": -0.76, "HSE06-D3(BJ)": -0.53, "rev-vdW-DF2": -0.63, "RPBE": -0.24, "ωB97M-V": -0.73}, "agreement": "The slab's 4 methods with dispersion agree on the sign, and span 0.23 eV, or 30% of r²SCAN+rVV10's value. RPBE, without dispersion, has the same sign as r²SCAN+rVV10.", "zero_point_term_to_add_eV": {"r²SCAN+rVV10": 0.01}}], "rate_constants": {"about": "log₁₀ of rates in s⁻¹ over one saddle at one site, by harmonic transition-state theory. Each takes its method's energies, and r²SCAN+rVV10's quantum vibrations of the atoms that the zero-point terms cover, with those under 50 cm⁻¹ raised to that. The spread is that of the methods with dispersion. It isn't the whole error, since tunnelling, other paths, anharmonic motion and the other atoms' entropy are left out. None is given where a barrier is too low for the theory, or from a molecule that the method binds by under 3kT. They haven't been checked against measurements, and aren't rates of growth or etching.", "tables": [{"of": "From the gas over the saddle. It's for a free site and an ideal gas at 1 Torr, and holds while adsorbed molecules mostly desorb again. None is given where they would mostly fill the site.", "rates": [{"celsius": 25, "log10_per_second": {"r²SCAN+rVV10": -14.6, "HSE06-D3(BJ)": -18.1, "rev-vdW-DF2": -14.5, "RPBE": -20.6, "ωB97M-V": -18.3}, "spread_in_decades": 3.8}, {"celsius": 250, "log10_per_second": {"r²SCAN+rVV10": -7.0, "HSE06-D3(BJ)": -9.1, "rev-vdW-DF2": -7.0, "RPBE": -10.5, "ωB97M-V": -9.2}, "spread_in_decades": 2.2}, {"celsius": 600, "log10_per_second": {"r²SCAN+rVV10": -2.9, "HSE06-D3(BJ)": -4.2, "rev-vdW-DF2": -2.9, "RPBE": -5.0, "ωB97M-V": -4.2}, "spread_in_decades": 1.3}]}, {"of": "From the path's start over the saddle. The molecule can desorb instead, so this doesn't rank gases by how readily they react.", "rates": [{"celsius": 25, "log10_per_second": {"r²SCAN+rVV10": -10.7, "HSE06-D3(BJ)": -13.4, "rev-vdW-DF2": -9.8, "RPBE": null, "ωB97M-V": -14.3}, "spread_in_decades": 4.5}, {"celsius": 250, "log10_per_second": {"r²SCAN+rVV10": -0.9, "HSE06-D3(BJ)": -2.4, "rev-vdW-DF2": -0.4, "RPBE": null, "ωB97M-V": -2.9}, "spread_in_decades": 2.5}, {"celsius": 600, "log10_per_second": {"r²SCAN+rVV10": 4.3, "HSE06-D3(BJ)": 3.4, "rev-vdW-DF2": 4.6, "RPBE": null, "ωB97M-V": 3.1}, "spread_in_decades": 1.5}]}, {"of": "Backwards from the path's end over the saddle.", "rates": [{"celsius": 25, "log10_per_second": {"r²SCAN+rVV10": -17.7, "HSE06-D3(BJ)": -17.4, "rev-vdW-DF2": -15.3, "RPBE": -14.9, "ωB97M-V": -20.9}, "spread_in_decades": 5.6}, {"celsius": 250, "log10_per_second": {"r²SCAN+rVV10": -4.4, "HSE06-D3(BJ)": -4.3, "rev-vdW-DF2": -3.1, "RPBE": -2.9, "ωB97M-V": -6.2}, "spread_in_decades": 3.1}, {"celsius": 600, "log10_per_second": {"r²SCAN+rVV10": 2.7, "HSE06-D3(BJ)": 2.8, "rev-vdW-DF2": 3.5, "RPBE": 3.6, "ωB97M-V": 1.6}, "spread_in_decades": 1.9}]}]}, "notes": ["A separate search over sites and conformers found no product of this equation alone that lies more than 0.05 eV below this path's."], "states": {"about": "All of these are r²SCAN+rVV10's, unless a key names another method. An atom's number is its place in the cell, and a bonded neighbour is any atom within about 1.3 times the sum of the covalent radii, which at a saddle can be a mere contact. Energies count from the surface before the step, with any arriving gas far away. An imaginary wavenumber is from DFT's curvature along a direction that the optimiser's model gave, so its size is a lower limit. Stiff vibrations are the harmonic ones above 1300 cm⁻¹, of the atoms around the reacting bonds alone. Bader's charges are left out where their basins were doubtful, and on a slab with covalent bonds between like atoms, where their signs can mislead. Löwdin's are on another scale, and are too positive by the electrons that their orbitals miss, as their mean shows. A slab's gap and edges are those of the whole thin slab at its k-points, surface states and underside included, so they aren't the material's own. Those points omit Γ, so they can overstate even the slab's gap, and serve only to compare states. Where a molecule has no bound empty level, its LUMO is a state of its box. The dipole is the whole cell's, and is positive where its positive end is on top.", "in_order": [{"state": "the surface before the step", "is": "a minimum", "lengths_Å": {"Si49–Ge48": 2.38}, "stiff_vibrations_per_cm": [2069, 2167], "bonded_neighbours_Å": {"Ge48": "Si49 2.38, Si56 2.39, Si36 2.40, Si33 2.41", "Si49": "F80 1.61, Ge48 2.38, Ge41 2.38, Ge52 2.44"}, "loewdin_charges_e": {"Ge48": -0.14, "Si49": 0.77, "mean of all atoms": 0.04}, "gap_eV": {"r²SCAN+rVV10": 1.67, "HSE06-D3(BJ)": 2.09}, "band_edges_from_the_vacuum_eV": {"r²SCAN+rVV10": {"highest_filled": -5.37, "lowest_empty": -3.7}, "HSE06-D3(BJ)": {"highest_filled": -5.62, "lowest_empty": -3.53}}, "dipole_e_Å": -0.08}, {"state": "the arriving gas", "is": "a molecule of HF", "lengths_Å": {"F81–H82": 0.92}, "stiff_vibrations_per_cm": [4095], "bonded_neighbours_Å": {"F81": "H82 0.92", "H82": "F81 0.92"}, "loewdin_charges_e": {"F81": -0.46, "H82": 0.53, "mean of all atoms": 0.04}, "homo_lumo_gap_eV": {"r²SCAN+rVV10": 9.73, "HSE06-D3(BJ)": 10.74}}, {"state": "the path's start", "is": "a minimum", "energy_eV": -0.37, "lengths_Å": {"Si49–F81": 3.53, "Ge48–H82": 3.27, "F81–H82": 0.93, "Si49–Ge48": 2.37}, "stiff_vibrations_per_cm": [2071, 2177, 3798], "bonded_neighbours_Å": {"Ge48": "Si49 2.37, Si56 2.39, Si36 2.40, Si33 2.41", "Si49": "F80 1.64, Ge48 2.37, Ge41 2.38, Ge52 2.44", "F81": "H82 0.93", "H82": "F81 0.93"}, "loewdin_charges_e": {"Ge48": -0.12, "Si49": 0.71, "F81": -0.47, "H82": 0.49, "mean of all atoms": 0.04}, "gap_eV": {"r²SCAN+rVV10": 1.66, "HSE06-D3(BJ)": 2.09}, "dipole_e_Å": -0.06}, {"state": "the saddle", "is": "a saddle", "energy_eV": 1.1, "lengths_Å": {"Si49–F81": 1.93, "Ge48–H82": 1.92, "F81–H82": 1.07, "Si49–Ge48": 2.8}, "angles_deg": {"H82–F81–Si49": 81, "Ge48–Si49–F81": 74, "F81–H82–Ge48": 157, "Si49–Ge48–H82": 47}, "imaginary_wavenumber_per_cm": 466, "stiff_vibrations_per_cm": [1743, 2072, 2154], "bonded_neighbours_Å": {"Ge48": "H82 1.92, Si36 2.39, Si56 2.40, Si33 2.42, Si49 2.80", "Si49": "F80 1.63, F81 1.93, Ge41 2.38, Ge52 2.44, Ge48 2.80", "F81": "H82 1.07, Si49 1.93", "H82": "F81 1.07, Ge48 1.92"}, "loewdin_charges_e": {"Ge48": -0.26, "Si49": 0.96, "F81": -0.38, "H82": 0.36, "mean of all atoms": 0.04}, "gap_eV": {"r²SCAN+rVV10": 1.6, "HSE06-D3(BJ)": 2.01}, "dipole_e_Å": -0.1}, {"state": "the path's end", "is": "a minimum", "energy_eV": -0.76, "lengths_Å": {"Si49–F81": 1.6, "Ge48–H82": 1.54, "F81–H82": 2.27, "Si49–Ge48": 3.54}, "stiff_vibrations_per_cm": [2034, 2063, 2179], "bonded_neighbours_Å": {"Ge48": "H82 1.54, Si36 2.37, Si33 2.38, Si56 2.38", "Si49": "F81 1.60, F80 1.61, Ge52 2.42, Ge41 2.44", "F81": "Si49 1.60", "H82": "Ge48 1.54"}, "loewdin_charges_e": {"Ge48": 0.03, "Si49": 1.24, "F81": -0.47, "H82": -0.06, "mean of all atoms": 0.04}, "gap_eV": {"r²SCAN+rVV10": 1.76, "HSE06-D3(BJ)": 2.19}, "dipole_e_Å": -0.17}]}, "structures": {"about": "Positions in Å of the reacting groups and the atoms that hold them, with the vacuum along +z. The minima and saddles are r²SCAN+rVV10's. The slab is periodic in its plane, so two bonded atoms may be printed a cell apart.", "the path's start": "Si33 -0.02 5.46 12.47; Si36 2.74 2.70 12.23; Ge41 4.15 6.76 13.76; Ge48 1.40 3.99 13.74; Si49 3.24 4.91 14.94; Ge52 4.97 3.19 14.99; Si56 0.50 2.16 14.98; F80 2.76 5.30 16.46; F81 0.11 5.52 16.47; H82 1.03 5.48 16.63", "the saddle": "Si33 -0.02 5.43 12.47; Si36 2.76 2.73 12.27; Ge41 4.17 6.77 13.75; Ge48 1.45 4.04 13.79; Si49 3.58 5.05 15.29; Ge52 5.01 3.09 15.01; Si56 0.49 2.16 14.94; F80 4.35 5.53 16.65; F81 1.99 5.45 16.31; H82 1.53 5.00 15.45", "the path's end": "Si33 -0.08 5.46 12.39; Si36 2.75 2.70 12.21; Ge41 4.20 6.75 13.91; Ge48 1.31 3.96 13.61; Si49 3.94 5.10 15.69; Ge52 5.09 3.07 15.05; Si56 0.50 2.19 14.98; F80 4.99 5.63 16.79; F81 2.62 4.98 16.58; H82 2.27 4.91 14.34"}, "run_times": ["r²SCAN+rVV10 relaxation, with the learned potential PET-MAD choosing the steps, 6 runs (80 to 82 atoms): 44 to 187 s each on 16 vCPUs (AMD EPYC, AMD EPYC 9755, Intel Xeon).", "r²SCAN+rVV10 single point, with a search for lower electronic states, 9 runs (80 to 82 atoms): 69 to 158 s each on 16 vCPUs (AMD EPYC, Intel Xeon).", "search for the step's paths with the learned potential PET-MAD and D3(BJ) (82 atoms): 734 s on 16 vCPUs (AMD EPYC).", "starts for a second search with the learned potential PET-MAD and D3(BJ) (82 atoms): 380 s on 8 vCPUs (AMD EPYC).", "searches for saddles and their ends with a learned potential, and not DFT (82 atoms): 8 s on one shared H100.", "single points on a second search's paths with the learned potential PET-MAD and D3(BJ) (82 atoms): 38 s on 4 vCPUs (AMD EPYC).", "r²SCAN+rVV10 relaxation of a molecule in the DFT code, with the learned potential PET-MAD choosing the steps (2 atoms): 11 s on 8 vCPUs (AMD EPYC).", "r²SCAN+rVV10 single point of a molecule in the DFT code, with a search for lower electronic states (2 atoms): 17 s on 8 vCPUs (AMD EPYC).", "r²SCAN+rVV10 search for saddles and their ends in the DFT code, with the learned potential PET-MAD choosing the steps (82 atoms): 992 s on 16 vCPUs (Intel Xeon 6975P-C).", "search for the lowest product with the learned potential PET-MAD and D3(BJ) (82 atoms): 178 s on 16 vCPUs (AMD EPYC).", "first guesses at the step's saddles with the learned potential PET-MAD and D3(BJ) (82 atoms): 289 s on 16 vCPUs (AMD EPYC).", "relaxations with a learned potential, and not DFT (82 atoms): 19 s on one shared H100.", "checks of the proposed structures with the learned potential PET-MAD and D3(BJ) (82 atoms): 21 s on 8 vCPUs (AMD EPYC).", "rev-vdW-DF2 single point of a molecule in the DFT code, with a search for lower electronic states (2 atoms): 9 s on 8 vCPUs (AMD EPYC).", "RPBE single point of a molecule in the DFT code, with a search for lower electronic states (2 atoms): 6 s on 8 vCPUs (AMD EPYC).", "HSE06-D3(BJ) single point of a molecule in the DFT code, with a search for lower electronic states (2 atoms): 12 s on 8 vCPUs (AMD EPYC).", "ωB97M-V single point of a molecule in the DFT code, with a search for lower electronic states (2 atoms): 30 s on 8 vCPUs (AMD EPYC).", "rev-vdW-DF2 single point, with a search for lower electronic states (80 atoms): 50 s on 16 vCPUs (AMD EPYC).", "RPBE single point, with a search for lower electronic states (80 atoms): 50 s on 16 vCPUs (AMD EPYC).", "HSE06-D3(BJ) single point, with a search for lower electronic states (80 atoms): 15 s on one H200.", "ωB97M-V single point, with a search for lower electronic states (80 atoms): 38 s on one H200.", "rev-vdW-DF2 single points on 3 structures in the DFT code, with a search for lower electronic states (82 atoms): 128 s on 16 vCPUs (Intel Xeon).", "RPBE single points on 3 structures in the DFT code, with a search for lower electronic states (82 atoms): 172 s on 16 vCPUs (Intel Xeon).", "HSE06-D3(BJ) single points on 3 structures in the DFT code, with a search for lower electronic states (82 atoms): 2,082 s on 16 vCPUs (Intel Xeon).", "ωB97M-V single points on 3 structures in the DFT code, with a search for lower electronic states (82 atoms): 3,929 s on 16 vCPUs (AMD EPYC).", "r²SCAN+rVV10 force constants by finite differences in the DFT code, 4 runs (80 to 82 atoms): 665 to 1,587 s each on 16 vCPUs (Intel Xeon).", "r²SCAN+rVV10 force constants by finite differences in the DFT code (2 atoms): 25 s on 8 vCPUs (AMD EPYC)."]}